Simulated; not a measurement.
{"material": "amorphous B₂Si₂O₇ on monolayer MoTe₂", "family": "amorphous insulators on monolayer channels", "design": {"channel": "MoTe2", "host": "Si", "guest": "B", "share": 0.5, "nitrogen": 0}, "what": "one periodic stack of amorphous B₂Si₂O₇ and monolayer MoTe₂, with two interfaces", "formula": "Mo12B30H8O109Si30Te24", "method": "A stack is periodic, with one perfect trigonal prismatic sheet of 12 formula units between the two faces of a film of the insulator. The film was melted and quenched alone by the learned potential PET-MAD, with every mass set to 25 u, and four hydrogens on each face, which extra anions balance (two H₂O in an oxide). Restraints kept it within 21 Å, the anions apart, and each hydrogen on an anion near its face. That potential, with D3's dispersion, laid the sheet on the film and set the stack's height. Then r²SCAN+rVV10 relaxed its atoms for up to about eight steps at Γ, and r²SCAN at one other k-point lined up the sheet and the film's middle by the potentials at their atoms. The insulator's edges are medians over 6 cells of the glass alone, which PET-MAD quenched and r²SCAN relaxed. They are from PBE0 with 1/ε∞ of exact exchange, in one snapshot of PET-MAD's zero-point and 300 K vibrations. The sheet is cut from the 2H crystal, as r²SCAN+rVV10 relaxes that. Its edges are the free sheet's in HSE06, each moved as spin–orbit coupling moves r²SCAN's. The code is our DFT code, but for the crystal, the spin–orbit shifts and the glass's ε∞, which are VASP's.", "check_against_measurements": {"summary": "This method failed its check, against 20 barriers for holes by photoemission on MoS₂ and WS₂ of one or more layers. A change of insulator was 1.31 eV off (root mean square), where 0.5 was allowed and predicting no change gives 1.28. The values were 1.0 eV off, and the worst, one each of TiO₂ and ZnO, 2.5 eV. Three changes of channel on silica were 0.95 eV off, against 0.57. Six conduction edges by internal photoemission were from 0.4 eV too low to 1.4 eV too high. These figures are from before hydrogen was tethered to the anions in the melt. The channel's gap, which the barrier for electrons subtracts, is unchecked, as are the density, the permittivity and the bonds.", "properties": {}}, "caveats": ["The barriers rest on the dipoles of the film's faces, which the potential and the assumed amount of hydrogen set, and the standard errors leave that out. The potential feels no long-range field, and nothing keeps a film unpolarised. So a stack's barriers are for the film's middle, between faces whose own can differ by 2 eV. An insulator that is grown on a sheet may meet it quite differently, and its screening of the sheet's gap isn't included.", "A stack has a gap if r²SCAN gives it over 0.3 eV at its one k-point. The others are averaged in, and the mean is unsound if they are the majority.", "By our own rule, a cell is partly crystallised if its cations' strongest Bragg peak is over half a perfect crystal's. Glassy ones have 0.15 to 0.4 of it, and some lie between.", "The hybrid's gaps of these glasses can miss those of real films by about 2 eV either way. Silica's is 9.9 eV against a measured 8.9 (Afanas'ev and Stesmans, 2000).", "The quick quench leaves defects in some films, such as molecules of water, or silicon with under four anions."], "against_photoemission": "This very pair wasn't compared. In the check's SiO₂ on multilayer MoTe₂, the insulator's conduction edge over the channel's valence edge is 0.28 eV below one group's measured value. This design may miss by another amount.", "this_stack": {"electron_barrier_ev": 2.518, "hole_barrier_ev": 6.536, "r2scan_gap_at_one_k_point_ev": 1.526}, "mean_of_all_stacks": {"electron_barrier_ev": 2.542, "hole_barrier_ev": 6.511, "percent_with_a_gap": 100.0}, "partly_crystallised": false, "strongest_bragg_peak_of_the_cations": 0.201, "closest_pair_across_without_hydrogen": {"atoms": "Te–O", "angstrom": 3.22}, "hydrogens_on_no_anion": 0, "oxygens_with_two_or_more_hydrogens": 0, "silicons_with_under_four_anions": 0, "quench_ps": 14.1, "structure_from_learned_potential": {"lattice_angstrom": [[12.271, 0.0, 0.0], [-6.135, 10.627, 0.0], [0.0, 0.0, 27.729]], "sites_fractional": [["Mo", 0.16, 0.6638, 0.0616], ["Te", 0.8279, 0.3306, 0.9985], ["Te", 0.8283, 0.3318, 0.1277], ["Mo", 0.3285, 0.9992, 0.0635], ["Te", 0.9934, 0.6649, 0.9974], ["Te", 0.9943, 0.6638, 0.1271], ["Mo", 0.1611, 0.1645, 0.0644], ["Te", 0.8273, 0.8307, 0.9987], ["Te", 0.8287, 0.8322, 0.1287], ["Mo", 0.3285, 0.4983, 0.0635], ["Te", 0.9958, 0.1642, 0.9987], ["Te", 0.9939, 0.165, 0.1287], ["Mo", 0.4959, 0.8309, 0.0629], ["Te", 0.1618, 0.4967, 0.9977], ["Te", 0.1607, 0.4993, 0.127], ["Mo", 0.4943, 0.3313, 0.0644], ["Te", 0.1611, 0.9982, 0.9992], ["Te", 0.1609, 0.9966, 0.1287], ["Mo", 0.6611, 0.6654, 0.0642], ["Te", 0.3275, 0.3302, 0.9994], ["Te", 0.3276, 0.332, 0.1292], ["Mo", 0.8286, 0.9986, 0.0635], ["Te", 0.495, 0.6633, 0.9984], ["Te", 0.4944, 0.665, 0.1288], ["Mo", 0.6608, 0.1647, 0.0635], ["Te", 0.3297, 0.833, 0.9986], ["Te", 0.3267, 0.8288, 0.1256], ["Mo", 0.8275, 0.498, 0.0629], ["Te", 0.4945, 0.1657, 0.9989], ["Te", 0.4946, 0.1641, 0.129], ["Mo", 0.9942, 0.8311, 0.0634], ["Te", 0.6593, 0.4985, 0.9995], ["Te", 0.6622, 0.4987, 0.1287], ["Mo", 0.9949, 0.331, 0.063], ["Te", 0.662, 0.9986, 0.9985], ["Te", 0.6613, 0.9979, 0.128], ["O", 0.0594, 0.0218, 0.6624], ["O", 0.394, 0.9171, 0.231], ["O", 0.1583, 0.7389, 0.2247], ["O", 0.4419, 0.1551, 0.817], ["O", 0.846, 0.0355, 0.2534], ["O", 0.8268, 0.8662, 0.636], ["Si", 0.1562, 0.9673, 0.6553], ["O", 0.108, 0.3961, 0.3319], ["B", 0.2877, 0.8889, 0.339], ["Si", 0.1902, 0.7151, 0.4082], ["B", 0.4361, 0.1058, 0.3018], ["O", 0.1279, 0.2538, 0.766], ["O", 0.0827, 0.8454, 0.8646], ["B", 0.2206, 0.9034, 0.5614], ["Si", 0.8467, 0.6448, 0.3728], ["O", 0.2813, 0.5305, 0.6017], ["B", 0.8055, 0.9145, 0.4922], ["O", 0.9452, 0.7279, 0.5084], ["Si", 0.4344, 0.1368, 0.656], ["O", 0.9952, 0.2832, 0.4186], ["O", 0.6774, 0.3745, 0.9035], ["B", 0.1835, 0.1565, 0.5486], ["O", 0.4449, 0.2201, 0.3008], ["O", 0.1195, 0.9411, 0.46], ["O", 0.8594, 0.8004, 0.2628], ["O", 0.1832, 0.2998, 0.3835], ["O", 0.2493, 0.1887, 0.8336], ["O", 0.1894, 0.78, 0.5581], ["O", 0.3832, 0.4302, 0.3429], ["O", 0.3721, 0.4463, 0.509], ["Si", 0.9657, 0.7367, 0.8344], ["O", 0.8832, 0.6158, 0.8691], ["B", 0.3534, 0.2883, 0.6129], ["B", 0.0149, 0.5947, 0.3346], ["B", 0.9639, 0.1019, 0.5377], ["O", 0.7635, 0.4964, 0.3876], ["O", 0.6123, 0.6342, 0.4876], ["O", 0.2945, 0.0401, 0.8896], ["B", 0.9373, 0.2922, 0.5325], ["O", 0.2909, 0.9814, 0.5245], ["B", 0.2873, 0.5554, 0.251], ["O", 0.1843, 0.3613, 0.4647], ["O", 0.3708, 0.1162, 0.4426], ["O", 0.1533, 0.4705, 0.8047], ["O", 0.6883, 0.2467, 0.7736], ["O", 0.2659, 0.804, 0.8862], ["B", 0.6041, 0.1679, 0.5313], ["O", 0.5926, 0.9469, 0.2505], ["O", 0.0855, 0.6047, 0.3744], ["O", 0.3347, 0.7233, 0.5012], ["O", 0.8601, 0.0658, 0.6826], ["O", 0.3885, 0.4017, 0.6341], ["Si", 0.9739, 0.8254, 0.4636], ["O", 0.4819, 0.7011, 0.4522], ["O", 0.8268, 0.3244, 0.4117], ["Si", 0.6998, 0.4196, 0.5301], ["B", 0.9827, 0.7275, 0.6743], ["B", 0.4042, 0.0413, 0.7944], ["O", 0.6287, 0.7785, 0.8754], ["Si", 0.0507, 0.4218, 0.2844], ["O", 0.667, 0.2843, 0.5537], ["O", 0.0554, 0.0735, 0.5482], ["B", 0.3195, 0.3762, 0.3837], ["O", 0.4762, 0.8195, 0.7132], ["O", 0.9449, 0.6517, 0.3317], ["O", 0.5802, 0.267, 0.4147], ["O", 0.5482, 0.2046, 0.6952], ["O", 0.0603, 0.2404, 0.8469], ["O", 0.1402, 0.7194, 0.4619], ["Si", 0.7287, 0.3766, 0.4221], ["Si", 0.1191, 0.1686, 0.814], ["Si", 0.6016, 0.1429, 0.7339], ["Si", 0.4635, 0.7656, 0.7672], ["B", 0.2241, 0.592, 0.6221], ["O", 0.9324, 0.2871, 0.2673], ["O", 0.6289, 0.6082, 0.2654], ["O", 0.5639, 0.7153, 0.779], ["O", 0.0086, 0.1689, 0.3272], ["O", 0.3212, 0.664, 0.7803], ["O", 0.7582, 0.0799, 0.3214], ["O", 0.2412, 0.8536, 0.3844], ["O", 0.8848, 0.8861, 0.4686], ["B", 0.311, 0.3995, 0.4676], ["O", 0.4366, 0.2923, 0.8928], ["B", 0.5928, 0.7315, 0.4743], ["O", 0.336, 0.0108, 0.3254], ["B", 0.1154, 0.3139, 0.424], ["Si", 0.2334, 0.9046, 0.8618], ["O", 0.0954, 0.8331, 0.6833], ["B", 0.3181, 0.4086, 0.2999], ["Si", 0.4135, 0.538, 0.617], ["B", 0.0481, 0.4916, 0.5697], ["O", 0.4664, 0.0396, 0.6289], ["O", 0.6795, 0.8531, 0.4816], ["O", 0.8225, 0.3353, 0.8516], ["O", 0.6919, 0.0905, 0.7146], ["O", 0.4741, 0.6462, 0.6582], ["Si", 0.2553, 0.0478, 0.4814], ["O", 0.8058, 0.5476, 0.5561], ["Si", 0.8292, 0.3323, 0.7913], ["O", 0.4761, 0.032, 0.7595], ["B", 0.8567, 0.6725, 0.5438], ["O", 0.031, 0.7049, 0.7906], ["B", 0.1992, 0.5743, 0.7753], ["B", 0.9016, 0.2986, 0.4407], ["Si", 0.7088, 0.9623, 0.2829], ["Si", 0.9979, 0.5979, 0.7504], ["O", 0.0111, 0.527, 0.2944], ["O", 0.5928, 0.0614, 0.5521], ["O", 0.8726, 0.7837, 0.8139], ["B", 0.5077, 0.9869, 0.2543], ["O", 0.2426, 0.2281, 0.5878], ["O", 0.8468, 0.0152, 0.5222], ["O", 0.3428, 0.682, 0.2433], ["O", 0.2794, 0.795, 0.309], ["Si", 0.5205, 0.5222, 0.524], ["O", 0.2932, 0.0591, 0.6795], ["O", 0.7142, 0.083, 0.6308], ["Si", 0.8906, 0.9092, 0.787], ["Si", 0.7314, 0.7307, 0.2949], ["O", 0.8813, 0.4713, 0.7722], ["O", 0.306, 0.6875, 0.4157], ["O", 0.8188, 0.747, 0.5678], ["O", 0.5173, 0.5856, 0.5744], ["O", 0.2108, 0.2983, 0.2944], ["Si", 0.3582, 0.1725, 0.859], ["O", 0.3619, 0.5083, 0.2677], ["O", 0.5185, 0.8638, 0.6179], ["Si", 0.1926, 0.6972, 0.5128], ["O", 0.9252, 0.2831, 0.7799], ["B", 0.756, 0.0793, 0.6759], ["O", 0.9448, 0.3755, 0.567], ["O", 0.5294, 0.089, 0.2805], ["Si", 0.9112, 0.967, 0.6773], ["B", 0.7504, 0.3584, 0.8783], ["O", 0.3759, 0.4, 0.427], ["B", 0.5004, 0.1806, 0.4483], ["O", 0.9035, 0.721, 0.6389], ["O", 0.5282, 0.8719, 0.8114], ["B", 0.1204, 0.285, 0.3303], ["O", 0.7583, 0.6912, 0.3478], ["O", 0.8805, 0.2849, 0.489], ["O", 0.6775, 0.8278, 0.3034], ["O", 0.5514, 0.1539, 0.4869], ["O", 0.8905, 0.8969, 0.7293], ["O", 0.2479, 0.1642, 0.5069], ["B", 0.8488, 0.7785, 0.6149], ["O", 0.4286, 0.2363, 0.6196], ["O", 0.93, 0.7379, 0.4158], ["Si", 0.5741, 0.0129, 0.6071], ["Si", 0.0647, 0.321, 0.7984], ["O", 0.7502, 0.4287, 0.4761], ["O", 0.0239, 0.022, 0.8056], ["O", 0.5684, 0.4224, 0.5294], ["O", 0.1222, 0.586, 0.7429], ["O", 0.2941, 0.9354, 0.8076], ["Si", 0.6331, 0.8263, 0.8205], ["O", 0.0997, 0.5474, 0.613], ["B", 0.3757, 0.7071, 0.457], ["O", 0.9472, 0.622, 0.7008], ["O", 0.7762, 0.9287, 0.8058], ["Si", 0.2905, 0.7799, 0.2513], ["O", 0.18, 0.9481, 0.5987], ["O", 0.1018, 0.5516, 0.5271], ["O", 0.1604, 0.4802, 0.2433], ["O", 0.9914, 0.2228, 0.5442], ["Si", 0.4419, 0.7598, 0.6594], ["Si", 0.896, 0.1535, 0.2935], ["O", 0.2908, 0.6966, 0.6502], ["H", 0.0831, 0.6766, 0.241], ["H", 0.5412, 0.5842, 0.2687], ["H", 0.8921, 0.8891, 0.2574], ["H", 0.5225, 0.2843, 0.287], ["H", 0.7086, 0.8079, 0.891], ["H", 0.5267, 0.3239, 0.8976], ["H", 0.3418, 0.8079, 0.8746], ["H", 0.7977, 0.5936, 0.8759]]}, "structure_after_r2scan": {"lattice_angstrom": [[12.271, 0.0, 0.0], [-6.135, 10.627, 0.0], [0.0, 0.0, 27.729]], "sites_fractional": [["Mo", 0.1395, 0.6713, 0.0588], ["Te", 0.8137, 0.3424, 0.9974], ["Te", 0.8135, 0.3446, 0.1235], ["Mo", 0.3118, 0.0145, 0.0604], ["Te", 0.9774, 0.6767, 0.9936], ["Te", 0.9769, 0.6756, 0.1245], ["Mo", 0.1411, 0.1723, 0.0606], ["Te", 0.8112, 0.8439, 0.9969], ["Te", 0.8124, 0.8438, 0.1235], ["Mo", 0.3122, 0.514, 0.0599], ["Te", 0.9796, 0.1765, 0.9945], ["Te", 0.9794, 0.1772, 0.1264], ["Mo", 0.4847, 0.8435, 0.0601], ["Te", 0.1456, 0.509, 0.9937], ["Te", 0.1458, 0.5116, 0.1249], ["Mo", 0.4826, 0.3435, 0.0604], ["Te", 0.1459, 0.0109, 0.9945], ["Te", 0.1445, 0.0088, 0.1261], ["Mo", 0.6409, 0.6727, 0.0604], ["Te", 0.3117, 0.3426, 0.9967], ["Te", 0.3119, 0.3436, 0.1238], ["Mo", 0.8127, 0.0153, 0.0604], ["Te", 0.4786, 0.6763, 0.9945], ["Te", 0.4787, 0.6764, 0.126], ["Mo", 0.6424, 0.1725, 0.0607], ["Te", 0.3135, 0.8448, 0.9973], ["Te", 0.3107, 0.8406, 0.1215], ["Mo", 0.8108, 0.5136, 0.0594], ["Te", 0.4798, 0.1763, 0.9955], ["Te", 0.4789, 0.1765, 0.1262], ["Mo", 0.9826, 0.8437, 0.0597], ["Te", 0.6436, 0.5105, 0.9945], ["Te", 0.6457, 0.5101, 0.1258], ["Mo", 0.9842, 0.343, 0.0602], ["Te", 0.6462, 0.0108, 0.9945], ["Te", 0.6459, 0.01, 0.1263], ["O", 0.0768, 0.028, 0.6631], ["O", 0.3784, 0.9067, 0.2337], ["O", 0.1416, 0.7268, 0.2222], ["O", 0.4518, 0.1464, 0.8121], ["O", 0.827, 0.0265, 0.2569], ["O", 0.8422, 0.8699, 0.6381], ["Si", 0.1749, 0.9753, 0.6566], ["O", 0.0964, 0.3857, 0.3348], ["B", 0.2701, 0.8802, 0.3395], ["Si", 0.1891, 0.7108, 0.4109], ["B", 0.419, 0.0972, 0.3026], ["O", 0.134, 0.2404, 0.765], ["O", 0.0956, 0.8404, 0.8574], ["B", 0.2325, 0.9081, 0.5625], ["Si", 0.8508, 0.6466, 0.3752], ["O", 0.2867, 0.5304, 0.6052], ["B", 0.8091, 0.9122, 0.4979], ["O", 0.95, 0.7286, 0.5121], ["Si", 0.4531, 0.1451, 0.6573], ["O", 0.9887, 0.2728, 0.4229], ["O", 0.6904, 0.3862, 0.8972], ["B", 0.192, 0.158, 0.5514], ["O", 0.4272, 0.2114, 0.3015], ["O", 0.122, 0.9407, 0.4626], ["O", 0.8507, 0.7919, 0.2692], ["O", 0.1738, 0.2883, 0.3862], ["O", 0.2584, 0.1744, 0.8308], ["O", 0.1991, 0.7839, 0.5604], ["O", 0.3713, 0.4178, 0.3442], ["O", 0.372, 0.445, 0.5091], ["Si", 0.9781, 0.7285, 0.8291], ["O", 0.894, 0.6071, 0.8629], ["B", 0.3682, 0.2931, 0.6142], ["B", 0.0139, 0.593, 0.3384], ["B", 0.9696, 0.1018, 0.5421], ["O", 0.7728, 0.4966, 0.3884], ["O", 0.6126, 0.6303, 0.4864], ["O", 0.3102, 0.0282, 0.8854], ["B", 0.9438, 0.2953, 0.5363], ["O", 0.2993, 0.9821, 0.5242], ["B", 0.27, 0.5452, 0.2537], ["O", 0.1814, 0.3569, 0.4666], ["O", 0.3727, 0.1173, 0.443], ["O", 0.1768, 0.4688, 0.7979], ["O", 0.701, 0.236, 0.7763], ["O", 0.2674, 0.7848, 0.8799], ["B", 0.6081, 0.1687, 0.5306], ["O", 0.5718, 0.9304, 0.258], ["O", 0.0818, 0.5982, 0.3789], ["O", 0.3388, 0.7217, 0.5033], ["O", 0.8803, 0.0769, 0.6785], ["O", 0.402, 0.4072, 0.6343], ["Si", 0.9765, 0.8248, 0.4669], ["O", 0.4884, 0.7079, 0.4532], ["O", 0.8237, 0.3181, 0.4158], ["Si", 0.6992, 0.4191, 0.5312], ["B", 0.0063, 0.7361, 0.6713], ["B", 0.4157, 0.033, 0.7902], ["O", 0.6239, 0.7535, 0.874], ["Si", 0.0365, 0.412, 0.2877], ["O", 0.6688, 0.2839, 0.554], ["O", 0.0634, 0.0769, 0.5529], ["B", 0.3095, 0.363, 0.385], ["O", 0.4984, 0.8272, 0.7121], ["O", 0.9543, 0.6612, 0.3354], ["O", 0.5815, 0.2691, 0.4148], ["O", 0.5667, 0.2121, 0.6964], ["O", 0.0842, 0.2484, 0.847], ["O", 0.1424, 0.717, 0.4652], ["Si", 0.7302, 0.3766, 0.4231], ["Si", 0.1297, 0.1635, 0.8152], ["Si", 0.6172, 0.143, 0.7334], ["Si", 0.4743, 0.7667, 0.7657], ["B", 0.2342, 0.5969, 0.6252], ["O", 0.915, 0.2784, 0.2723], ["O", 0.6154, 0.5989, 0.2742], ["O", 0.5656, 0.7064, 0.7779], ["O", 0.9945, 0.1593, 0.3295], ["O", 0.3277, 0.6713, 0.7732], ["O", 0.7442, 0.0707, 0.3265], ["O", 0.2376, 0.848, 0.3868], ["O", 0.8886, 0.8867, 0.4728], ["B", 0.3076, 0.3929, 0.4686], ["O", 0.4474, 0.2834, 0.8882], ["B", 0.5963, 0.7316, 0.476], ["O", 0.319, 0.0024, 0.3266], ["B", 0.1099, 0.305, 0.4265], ["Si", 0.2456, 0.8937, 0.8571], ["O", 0.1167, 0.8403, 0.684], ["B", 0.3047, 0.3988, 0.3014], ["Si", 0.4221, 0.5414, 0.6174], ["B", 0.0562, 0.494, 0.5746], ["O", 0.4851, 0.0492, 0.6291], ["O", 0.683, 0.8505, 0.488], ["O", 0.8463, 0.355, 0.8487], ["O", 0.7096, 0.0967, 0.7108], ["O", 0.4871, 0.6512, 0.6575], ["Si", 0.2593, 0.0481, 0.4824], ["O", 0.8056, 0.5456, 0.5577], ["Si", 0.8438, 0.3316, 0.7899], ["O", 0.4899, 0.0262, 0.755], ["B", 0.858, 0.6711, 0.5461], ["O", 0.0404, 0.6882, 0.7866], ["B", 0.2109, 0.5709, 0.7688], ["B", 0.9002, 0.2954, 0.4449], ["Si", 0.6931, 0.9523, 0.288], ["Si", 0.0068, 0.5879, 0.7439], ["O", 0.9986, 0.5172, 0.3001], ["O", 0.6007, 0.0627, 0.5503], ["O", 0.8872, 0.7759, 0.8068], ["B", 0.49, 0.9745, 0.2579], ["O", 0.2566, 0.2302, 0.5897], ["O", 0.8514, 0.0111, 0.5291], ["O", 0.323, 0.6716, 0.2473], ["O", 0.2484, 0.7835, 0.3088], ["Si", 0.5204, 0.5207, 0.5234], ["O", 0.3117, 0.0675, 0.6805], ["O", 0.7303, 0.0875, 0.6271], ["Si", 0.8991, 0.9061, 0.7882], ["Si", 0.7221, 0.7246, 0.3005], ["O", 0.8855, 0.4584, 0.7607], ["O", 0.3066, 0.6854, 0.4179], ["O", 0.8175, 0.744, 0.5699], ["O", 0.5189, 0.5891, 0.5726], ["O", 0.1974, 0.2876, 0.2964], ["Si", 0.3703, 0.1616, 0.8559], ["O", 0.3468, 0.5003, 0.2707], ["O", 0.5303, 0.8685, 0.6166], ["Si", 0.1979, 0.6973, 0.5156], ["O", 0.9412, 0.2826, 0.7807], ["B", 0.774, 0.0866, 0.6723], ["O", 0.9547, 0.3765, 0.5726], ["O", 0.5125, 0.0797, 0.2826], ["Si", 0.9291, 0.9761, 0.6778], ["B", 0.7704, 0.3768, 0.8741], ["O", 0.369, 0.3871, 0.4281], ["B", 0.5023, 0.182, 0.4481], ["O", 0.9363, 0.7394, 0.6337], ["O", 0.5379, 0.8675, 0.8111], ["B", 0.1067, 0.2743, 0.3312], ["O", 0.7574, 0.689, 0.3527], ["O", 0.8864, 0.294, 0.4937], ["O", 0.6682, 0.8209, 0.3097], ["O", 0.5542, 0.1562, 0.4868], ["O", 0.9062, 0.911, 0.7302], ["O", 0.2519, 0.1636, 0.5086], ["B", 0.8641, 0.7851, 0.615], ["O", 0.4456, 0.244, 0.621], ["O", 0.9308, 0.737, 0.4196], ["Si", 0.5878, 0.0177, 0.6058], ["Si", 0.0822, 0.3192, 0.7968], ["O", 0.7482, 0.4309, 0.4769], ["O", 0.0249, 0.0181, 0.8114], ["O", 0.5669, 0.4203, 0.5308], ["O", 0.1279, 0.5712, 0.7359], ["O", 0.3076, 0.9256, 0.8029], ["Si", 0.6357, 0.8123, 0.8212], ["O", 0.1092, 0.553, 0.6174], ["B", 0.3789, 0.7073, 0.4586], ["O", 0.9643, 0.626, 0.6949], ["O", 0.7793, 0.9144, 0.8075], ["Si", 0.2699, 0.7694, 0.2513], ["O", 0.1986, 0.9585, 0.5996], ["O", 0.1079, 0.553, 0.5316], ["O", 0.1436, 0.4671, 0.2461], ["O", 0.9959, 0.2228, 0.5458], ["Si", 0.4574, 0.7666, 0.6591], ["Si", 0.8795, 0.1436, 0.2967], ["O", 0.3056, 0.7043, 0.6512], ["H", 0.0627, 0.6892, 0.2393], ["H", 0.5299, 0.583, 0.2734], ["H", 0.8706, 0.8672, 0.2515], ["H", 0.5015, 0.2734, 0.2849], ["H", 0.6871, 0.7941, 0.8986], ["H", 0.5385, 0.3213, 0.893], ["H", 0.3483, 0.7917, 0.8751], ["H", 0.8306, 0.6057, 0.8838]]}, "definitions": "The barrier for holes is the channel's valence edge less the insulator's, and that for electrons is the insulator's conduction edge less the channel's. By our own rule, the glass's valence edge passes over one filled level for every 20 anions, which in oxides usually puts it 0.2 to 0.7 eV under the highest, and with nitrogen can put it further. Its conduction edge passes over up to as many empty levels that are spread over fewer than ten atoms.", "run_times": ["r²SCAN and HSE06 on the channel in our DFT code, 2 runs (3 to 12 atoms): 17 to 235 s each on 16 vCPUs (AMD EPYC, Intel Xeon).", "melt, quench and vibrations of the glass with PET-MAD, 6 runs (121 atoms): 1,122 to 1,188 s each on 4 vCPUs (Intel Xeon).", "r²SCAN relaxation of the glass in our DFT code, 6 runs (121 atoms): 136 to 361 s each on 16 vCPUs (AMD EPYC, Intel Xeon).", "levels of the glass in our DFT code, once with HSE06 and twice with dielectric-dependent PBE0, 6 runs (121 atoms): 180 to 384 s each on 16 vCPUs (AMD EPYC, Intel Xeon).", "melt and quench of the film with PET-MAD, 16 runs (177 atoms): 1,316 to 3,251 s each on 4 vCPUs (AMD EPYC, Intel Xeon).", "relaxation of the sheet on the film with PET-MAD and D3, 16 runs (213 atoms): 492 to 1,033 s each on 4 vCPUs (AMD EPYC, Intel Xeon).", "r²SCAN+rVV10 relaxation of the stack in our DFT code, 16 runs (213 atoms): 92 to 293 s each on 16 vCPUs (AMD EPYC, Intel Xeon)."]}